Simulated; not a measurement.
{"formula": "Hf3N4", "space_group": "I-43d", "property": "relaxed structure and ground state", "method": {"name": "PBEsol", "program": "dft", "in_general": "The crystal is relaxed with density functional theory in a plane-wave PAW code, using PBEsol, a GGA functional, with spin. DFT starts from a learned potential's guess (PET-MAD or PET-OMat) where that lies near the starting structure, and from the starting structure too where the guess goes far. A few collinear magnetic orders are tried wherever a moment survives, and the relaxation keeps the starting symmetry unless such an order lowers it. All this is at 0 K, for perfectly ordered crystals, without zero-point energy, spin–orbit coupling, a Hubbard U or long-range dispersion forces."}, "structure": {"cell": {"a": 6.651}, "sites": [["Hf", "12a", 0.375, 0, 0.25], ["N", "16c", 0.0696, 0.0696, 0.0696]], "relaxed_in": "PBEsol", "starting_structure": "a measured one from the Crystallography Open Database", "before_relaxation": {"space_group": "I-43d", "cell": {"a": 6.701}, "sites": [["Hf", "12a", 0.375, 0, 0.25], ["N", "16c", 0.063, 0.063, 0.063]]}}, "values": {"volume_Å3_per_atom": 10.51, "density_g_per_cm3": 13.35, "formation_energy_eV_per_atom": -1.713, "band_gap_eV": 1.02, "least_direct_gap_eV": 1.02, "magnetic_order": "none"}, "measured": ["Measured at an unlisted temperature: a = 6.701 Å (Zerr et al., Nature Materials, 2003; COD 1533300). That crystal was made under high pressure. The relaxed volume is 2.2% smaller. In the measured cell, the relaxed fractional coordinates put every atom within 0.08 Å of its measured place."], "notes_on_the_results": {"notes": ["Relaxed Hf₃N₄: space group I-43d, 14 atoms in the primitive cell, 10.51 Å³ per atom, 13.35 g/cm³", "Neighbours: Hf has 8 N (4 at 2.21 and 4 at 2.40 Å) and 12 Hf (8 at 3.11 and 4 at 3.72 Å). N has 6 Hf (3 at 2.21 and 3 at 2.40 Å).", "Formation energy: −1.713 eV per atom, from hcp Hf (space group P6_3/mmc) and N₂ molecules.", "Magnetism: no moments survive from a start with parallel spins.", "Band gap (PBEsol): 1.02 eV, direct, at Γ."]}, "run_times": {"this_calculation": ["PBEsol single point, 2 runs (14 atoms): 8 s (4×4×4 k-mesh, spin-polarised) and 10 s (7×7×7 k-mesh) on 4 vCPUs (Intel Xeon).", "PBEsol relaxation (14 atoms, 5×5×5 k-mesh, 7 steps): 10 s on 4 vCPUs (Intel Xeon).", "PBEsol single point with band energies, 2 runs (14 atoms, 4×4×4 k-mesh): 3 s (bands at 2 k-points) and 7 s (bands at 32 k-points) on 4 vCPUs (AMD EPYC).", "Together these used 2.5 vCPU-minutes."]}}